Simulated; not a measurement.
{"formula": "Y3Au2Al7", "space_group": "R-3m", "property": "electric field gradients and quadrupole couplings", "method": {"name": "r²SCAN", "program": "dft", "known_error": "These runs use's own PAW data, which differ from the ground state's."}, "notes": ["The gradients are for atoms at rest. Vzz is the tensor's principal value of largest size. A coupling is the size of eQVzz/h, for the isotope's tabulated quadrupole moment Q (Stone, IAEA, INDC(NDS)-0833, 2021). A site's number counts its element's sites in the structure's order.", "Spin–orbit coupling is left out, which can move the gradients at and beside Au. In our tests it moved some heavy elements' by next to nothing, and Bi's in Bi₂Se₃ by over half."], "values": {"sites": {"Y1": {"Vzz_1e21_V_per_m2": 2.76, "asymmetry": 0.0}, "Y2": {"Vzz_1e21_V_per_m2": 0.43, "asymmetry": 0.0}, "Au": {"Vzz_1e21_V_per_m2": -13.2, "asymmetry": 0.0, "Vzz_axis": "along c", "isotope": "197Au", "quadrupole_coupling_size_MHz": 175, "highest_NQR_line_MHz": 87.6}, "Al1": {"Vzz_1e21_V_per_m2": 0.89, "asymmetry": 0.0, "isotope": "27Al", "quadrupole_coupling_size_MHz": 3.15, "highest_NQR_line_MHz": 0.944}, "Al2": {"Vzz_1e21_V_per_m2": 0.99, "asymmetry": 0.04, "isotope": "27Al", "quadrupole_coupling_size_MHz": 3.52, "highest_NQR_line_MHz": 1.06}}}, "structure": {"cell": {"a": 5.542, "c": 26.077}, "sites": [["Y", "3a", 0, 0, 0], ["Y", "6c", 0, 0, 0.1426], ["Au", "6c", 0, 0, 0.3359], ["Al", "3b", 0, 0, 0.5], ["Al", "18h", 0.1628, 0.8372, 0.2508]], "relaxed_in": "r²SCAN", "starting_structure": "a calculated one from the Alexandria database"}, "ground_state": {"method": "r²SCAN", "program": "dft", "energy_above_hull_meV_per_atom": 20, "magnetic_order": "none"}, "notes_on_the_results": {"notes": ["By Löwdin's projections in the DFT code, Au's d orbitals hold 9.58 electrons, and dxy + dx²−y² − (dxz + dyz)/2 − dz² is +0.07, with z along the axis of Vzz. These counts move charge from anions to cations, so they compare only between sites with like neighbours, and to about 0.03 electron. A positive imbalance makes Vzz more positive, but uneven p orbitals, which aren't counted, often outweigh it.", "The gradient at Au is less sure than the known error says. Those of linear gold(I) were 11 to 38% too small, and those of square-planar gold(III) up to 1.9 mm/s off, most of all where the measured one is near zero.", "At Y1, Y2, Al1 and Al2, a coarser mesh of k-points may change the gradient by up to a quarter, or by 0.04 × 10²¹ V/m² where it is small."]}, "run_times": {"this_property": ["r²SCAN single point with electric field gradients (12 atoms, 864 k-points): 19 s on 4 vCPUs (Intel Xeon).", "r²SCAN single point with electric field gradients on a coarser k-mesh as a check (12 atoms, 392 k-points): 23 s on 4 vCPUs (Intel Xeon).", "r²SCAN single point (12 atoms, 392 k-points): 22 s on 4 vCPUs (AMD EPYC).", "Together these used 4.3 vCPU-minutes."]}}